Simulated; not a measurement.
{"formula": "HfZrAg3", "space_group": "P4/nmm", "property": "orbital make-up of the electronic states", "method": {"name": "r²SCAN, with Löwdin's projections of the states", "program": "our DFT code", "known_error": "In our tests on 61 crystals, our DFT code and VASP agreed within 0.05 eV on a centre and 1 point on a share nine times in ten, but another choice of orbitals often changes a share by 10 to 60% of itself, and typically moves a centre by 0.1 eV, or by 0.3 for an early metal's d and 0.7 for a metal's p."}, "notes": ["Our DFT code projects the states on free atoms' orbitals, made orthogonal by Löwdin's method, and our own script averages over energy, so counts and shares are approximate.", "A shell's centre is the mean energy of the middle 80% of its filled states, over all its element's atoms, and its marks are the means around their 10% and 90% points. Its count includes its share of the bonds, so a formally empty shell has one too.", "Energies are from the Fermi level, and states are counted down to −12 eV, or −17 for Hf 5d and Zr 4d. A shell may have gaps between its marks, so its centre is a mean and needn't be a level. Weight in a distant band can pull a mark far out, and the centre too.", "Densities of states are of both spins, and are converged to about 5%, except beside narrow peaks and in dips. Those at the Fermi level are averaged over about 0.1 eV, so beside a steep edge they take in its tail.", "The rest of the states lies in shells that aren't named, such as most elements' outer s, or in no orbital, as between the atoms. Most metals' empty p shells aren't projected on, so their neighbours' counts and shares take in part of that weight.", "These states are calculated without spin–orbit coupling, which would split Hf 5d.", "The remaining notes are on the crystal's structure and ground state.", "r²SCAN can give a metal moments that are too large, or that the real one lacks, and can choose the wrong order."], "structure": {"origin_choice": 2, "cell": {"a": 3.495, "c": 15.595}, "sites": [["Hf", "2c", 0.25, 0.25, 0.0586], ["Zr", "2c", 0.25, 0.25, 0.6474], ["Ag", "2c", 0.25, 0.25, 0.2519], ["Ag", "2c", 0.25, 0.25, 0.4548], ["Ag", "2c", 0.25, 0.25, 0.8411]], "relaxed_in": "r²SCAN", "starting_structure": "a calculated one, made by putting other elements into a structure from the Materials Project or the Crystallography Open Database and relaxing it with the learned potential PET-OMat"}, "values": {"filled_shells": {"Hf 5d": {"electrons_per_atom": 3.1, "centre_eV": -1.81, "lower_mark_eV": -5.2, "upper_mark_eV": -0.5}, "Zr 4d": {"electrons_per_atom": 3.2, "centre_eV": -2.14, "lower_mark_eV": -6.0, "upper_mark_eV": -0.4}, "Ag 4d": {"electrons_per_atom": 9.7, "centre_eV": -5.5, "lower_mark_eV": -6.4, "upper_mark_eV": -4.4}}, "states_at_the_fermi_level_per_eV_per_atom": 0.29, "mean_states_per_eV_per_atom_in_ranges_from_the_fermi_level": {"−1.5 to 0 eV": 0.56, "−0.3 to 0 eV": 0.37, "0 to 0.3 eV": 0.32, "0 to 1.5 eV": 0.69}, "shares_at_the_fermi_level_percent": {"Zr 4d": 43, "Hf 5d": 26, "Ag 4d": 5, "the rest": 26}, "states_at_the_fermi_level_per_eV_per_atom_of_its_element": {"Hf 5d": 0.38, "Zr 4d": 0.62, "Ag 4d": 0.023}}, "ground_state": {"method": "r²SCAN", "program": "our DFT code", "energy_above_hull_meV_per_atom": 19, "magnetic_order": "antiferromagnetic"}, "notes_on_the_results": {"notes": ["Within 1.5 eV of the Fermi level the density of states, per eV and atom and averaged over about 0.1 eV, is highest (1.17) at the upper end of that range. Within 1.5 eV of the Fermi level it is lowest (0.29) at the Fermi level."]}, "run_times": {"this_property": ["Our DFT code, r²SCAN single point with density of states (20 atoms, 300 k-points, 1,083-point k-mesh for the density of states, spin-polarised): 1.8 min on 16 vCPUs (AMD EPYC)."]}}